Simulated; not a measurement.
{"formula": "CaLaMgIn", "space_group": "F-43m", "property": "optical response and colour of a metal", "method": {"name": "r²SCAN", "program": "dft", "known_error": "In our tests on 21 metals, its reflectance near 633 nm missed the measured one by 4 percentage points in the median, but by 19 to 28 in copper, TiN and AuAl₂, and in an earlier test by 38 in VN."}, "notes": ["The spectrum is that of independent particles, without local fields or spin–orbit coupling. The free electrons' damping isn't calculated, but taken as 0.1 eV. The transitions between bands are smeared by 0.1 eV, and their lifetimes, which would smooth peaks and dips, are left out.", "A reflectance is a flat surface's at normal incidence, and the colour is that of its mirror reflection in daylight. They and ε are means over polarisations. The film is free-standing and has that mean ε, and the sunlight is AM1.5G. The sphere is far smaller than the wavelength, and a value for a range is a mean over photon energy.", "r²SCAN misplaces the f levels of La, so the transitions from or to them are unreliable.", "The lowest plasmon is taken as the first energy at which ε₁ rises through zero with an ε₂ under 2, or under 5 if that zero is sharp. The strongest peak of energy loss can lie far higher. Over 8 eV ε₁ often grazes zero, so the plasmon can be many eV wide, and another zero could have counted. Its energy hasn't been tested against measurement."], "structure": {"cell": {"a": 7.837}, "sites": [["Ca", "4a", 0, 0, 0], ["La", "4b", 0.5, 0.5, 0.5], ["Mg", "4c", 0.25, 0.25, 0.25], ["In", "4d", 0.75, 0.75, 0.75]], "relaxed_in": "r²SCAN", "starting_structure": "a calculated one from the Alexandria database"}, "values": {"unscreened_plasma_energy_of_free_electrons_eV": 2.92, "lowest_plasmon_eV": 10.12, "interband_onset_eV": null, "reflectance_percent": {"450 nm": 65, "550 nm": 66, "633 nm": 61, "650 nm": 60}, "permittivity_at_633_nm": {"ε1": -3.1, "ε2": 28}, "interband_ε2": {"0.5 eV": 25, "0.75 eV": 53, "1 eV": 21, "1.25 eV": 21, "1.5 eV": 21, "2 eV": 27, "3 eV": 5.9, "5 eV": 4.2}, "plasmonic_quality_−ε1/ε2_at_633_nm": 0.11, "colour_CIELAB": {"L*": 85, "a*": -5, "b*": 1, "C*": 5}, "sunlight_absorbed_by_an_opaque_piece_percent": 41, "daylight_through_a_10_nm_film_percent": 20, "absorption_of_a_small_sphere_in_water_um2_per_um3": {"400 to 700 nm": 23, "700 to 1350 nm": 5.7}, "mean_interband_ε2_from_800_to_2500_nm": 29}, "ground_state": {"method": "r²SCAN", "program": "dft", "energy_above_hull_meV_per_atom": 35, "magnetic_order": "none"}, "notes_on_the_results": {"notes": ["The mean ε₁ first rises through zero at 0.52 eV, but with an ε₂ of 31 that is too damped to count as a plasmon. The lowest zero that is sharp, or has little loss, is the plasmon at 10.12 eV.", "Up to 8 eV, the mean ε₂ of the transitions between bands has local peaks of 54 at 0.7 eV, 28 at 1.9 eV and 2.6 at 6.9 eV. It is already over 1 at 0.3 eV, the lowest energy that is looked at, so no onset is given. A clear window, in which it stays under 1 just above the plasmon, is looked for only where the plasmon lies under 5 eV.", "Between 0.5 and 5 eV, a small sphere of it in water absorbs with its most prominent peak at 4.44 eV, where its cross-section for each volume is 98 μm² per μm³ and ε is −2.5 + 4.6i. By 5 eV that cross-section has risen further, to 118. The sphere's plasmon needs ε₁ near −3.5 and a small ε₂."]}, "run_times": {"this_property": ["r²SCAN single point with independent-particle optics (4 atoms, 8×8×8 k-mesh, 74 bands, k·p interpolation between the k-points): 32 s on 4 vCPUs (AMD EPYC)."]}}